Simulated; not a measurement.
{"formula": "MnNiSb4", "space_group": "P2/m", "property": "magnetic moments under pressure", "method": {"name": "r²SCAN, from cells of slightly less and more volume with the shape and atoms relaxed, at 0 K", "program": "dft", "known_error": "In our tests of r²SCAN on three strongly magnetic metals, the net moment's fall with pressure was within 12% of the measured one in two of them, but three times too small in YFe₂, and in 29 crystals whose d ln m/d ln V was 1 or more, another meta-GGA found no magnetic order in half, and typically differed by a factor of two in the rest."}, "notes": ["The values leave out spin–orbit coupling.", "The remaining notes are on the crystal's structure and ground state.", "r²SCAN can give a metal moments that are too large, or that the real one lacks, and can choose the wrong order."], "structure": {"cell": {"a": 5.452, "b": 3.818, "c": 6.527, "beta": 90.18}, "sites": [["Mn", "1a", 0, 0, 0], ["Ni", "1h", 0.5, 0.5, 0.5], ["Sb", "2m", 0.2175, 0, 0.3742], ["Sb", "2n", 0.3036, 0.5, 0.852]], "relaxed_in": "r²SCAN", "starting_structure": "a calculated one from the Open Quantum Materials Database"}, "values": {"log_moment_slope_with_log_volume": 1.41, "hydrostatic_bulk_modulus_GPa": 63.9}, "ground_state": {"method": "r²SCAN", "program": "dft", "energy_above_hull_meV_per_atom": 51, "magnetic_order": "antiferromagnetic"}, "notes_on_the_results": {"notes": ["With 2% less and more volume (steps of 0.02 in ln V), and the shape and atoms relaxed, in the same magnetic order, the pressure changes by +1.31 and −1.25 GPa, which is a bulk modulus of 63.9 GPa. Each 1% of volume changes a by 0.11%, b by 0.62% and c by 0.27%, and the angles too.", "The integral of the spin density's size, which is 0.74 μB per atom, changes by −2.93% when squeezed and by +2.72% when stretched, so d ln m/d ln V is 1.41."]}, "run_times": {"this_property": ["r²SCAN relaxation in a fixed cell, 9 runs (12 atoms, 336 k-points, spin-polarised): from 28 s (2 steps) to 49 s (4 steps) on 16 vCPUs (AMD EPYC), summing to 5.4 min."]}}